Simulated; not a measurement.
{"formula": "CaAgSn2Se4", "space_group": "P2/m", "property": "relaxed structure and formation energy", "method": {"name": "r²SCAN+rVV10", "program": "dft"}, "notes": ["A learned potential took the relaxation's first steps, and DFT finished it. No distortion of lower symmetry was looked for, except any that an order of spins or orbitals brings, so the crystal may be unstable against one.", "The values with spin–orbit coupling rest on a further run, with no atom moved. All the others leave it out.", "The hull is built from a list of measured and predicted phases of these elements, in the same method. Most of those were relaxed by a learned potential and then loosely by DFT, which in a few left the potential's cell as it was.", "In our tests the cohesive energies of 22 transition metals missed by 0.4 eV per atom on average, and a compound carries its elements' errors in proportion.", "The states at the Fermi level are averaged over about 0.1 eV.", "A label such as Sn1 counts that element's sites, in the structure's order.", "The formation energy is relative to fcc Ag, fcc Ca, grey Sn and trigonal Se.", "Our list of phases has no other structure of this formula, so none was compared."], "structure": {"cell": {"a": 7.087, "b": 4.096, "c": 7.235, "beta": 109.28}, "sites": [["Ag", "1a", 0, 0, 0], ["Ca", "1e", 0.5, 0.5, 0], ["Sn", "1f", 0, 0.5, 0.5], ["Sn", "1g", 0.5, 0, 0.5], ["Se", "2m", 0.2541, 0, 0.7539], ["Se", "2n", 0.2489, 0.5, 0.2468]], "relaxed_in": "r²SCAN+rVV10", "before_relaxation": {"source": "a calculated one from the Alexandria database", "space_group": "P2/m", "cell": {"a": 7.183, "b": 4.151, "c": 7.31, "beta": 109.5}, "sites": [["Ag", "1a", 0, 0, 0], ["Ca", "1e", 0.5, 0.5, 0], ["Sn", "1f", 0, 0.5, 0.5], ["Sn", "1g", 0.5, 0, 0.5], ["Se", "2m", 0.2556, 0, 0.7534], ["Se", "2n", 0.249, 0.5, 0.2465]]}}, "values": {"formation_energy_eV_per_atom": -0.81, "energy_above_hull_meV_per_atom": 72, "cohesive_energy_eV_per_atom": 3.7, "band_gap_eV": 0.0, "states_at_fermi_level_per_eV_per_atom": 0.22, "unenhanced_sommerfeld_coefficient_mJ_per_K2_per_mol_of_atoms": 0.53, "density_g_per_cm3": 5.87, "volume_Å3_per_atom": 24.78, "magnetic_order": "none", "formation_energy_with_spin_orbit_eV_per_atom": -0.803, "band_gap_with_spin_orbit_eV": 0.0, "states_at_fermi_level_with_spin_orbit_per_eV_per_atom": 0.22, "dimensions_of_bonding": 3, "is_polar": false, "nearest_neighbours_Å": {"Ca–Se": 2.89, "Ag–Se": 2.9, "Sn–Se": 2.92}, "neighbours": {"Ag": "6 Se (4 at 2.90 and 2 at 2.92 Å) [AgSe₆ octahedron]", "Ca": "6 Se (4 at 2.89 and 2 at 2.91 Å) [CaSe₆ octahedron]", "Sn1": "6 Se (2 at 2.93 and 4 at 2.94 Å) [SnSe₆ octahedron]", "Sn2": "6 Se (2 at 2.92 and 4 at 2.93 Å) [SnSe₆ octahedron]", "Se1": "2 Ca at 2.89 Å, 3 Sn (1 at 2.92 and 2 at 2.94 Å) and 1 Ag at 2.92 Å", "Se2": "2 Ag at 2.90 Å, 1 Ca at 2.91 Å and 3 Sn at 2.93 Å"}, "lowest_mixture_of_other_formulas": [{"formula": "AgSnSe2", "space_group": "R-3m", "share_of_atoms": 0.5, "formation_energy_eV_per_atom": -0.357, "structure_is_from": "the Materials Project"}, {"formula": "CaSe", "space_group": "Fm-3m", "share_of_atoms": 0.25, "formation_energy_eV_per_atom": -2.337, "structure_is_from": "the Materials Project"}, {"formula": "SnSe", "space_group": "Pnma", "share_of_atoms": 0.25, "formation_energy_eV_per_atom": -0.478, "structure_is_from": "the Materials Project"}], "energy_above_that_mixture_meV_per_atom": 72}, "notes_on_the_results": {"notes": ["Through its 6 Se, Ag shares edges with 2 Ag, 4 Ca and 6 Sn, and corners with 6 Sn. Through its 6 Se, Ca shares edges with 4 Ag, 2 Ca and 6 Sn, and corners with 6 Sn. Through its 6 Se, Sn1 shares edges with 4 Ag, 2 Ca and 6 Sn, and corners with 6 Ca. Through its 6 Se, Sn2 shares edges with 2 Ag, 4 Ca and 6 Sn, and corners with 6 Ag.", "No lower state came from starting with parallel spins."], "on_the_method": {"known_error": "On compounds with a large volume per atom in our tests, it missed measured formation enthalpies by 0.06 eV per atom and volumes by 1.7% on average. Its competing phases and elements may have used any of our builds. Put on one zero, their energies agreed within 0.13 meV per atom in nine of ten, but about one magnetic run in fifty ended in another state."}}, "run_times": {"relaxation_and_ground_state": ["The learned potential PET-MAD, first guess at the structure, which DFT may not use (8 atoms): 17 s on 4 vCPUs (AMD EPYC).", "r²SCAN+rVV10 single point, 2 runs (8 atoms): 13 s (168 k-points, light settings) and 15 s (54 k-points, spin-polarised) on 4 vCPUs (AMD EPYC).", "r²SCAN+rVV10 single point, 3 runs (8 atoms): from 9 s (168 k-points, spin-polarised, light settings) to 11 s (420 k-points) on 16 vCPUs (AMD EPYC), summing to 29 s.", "r²SCAN+rVV10 relaxation (8 atoms, 200 k-points, 5 steps): 12 s on 16 vCPUs (AMD EPYC).", "r²SCAN+rVV10 single point with band energies (8 atoms, 240 k-points, bands at 324 k-points): 11 s on 16 vCPUs (AMD EPYC).", "r²SCAN+rVV10 single point with density of states (8 atoms, 96 k-points, 768-point k-mesh for the density of states): 12 s on 16 vCPUs (AMD EPYC).", "r²SCAN+rVV10+SOC single point with density of states (8 atoms, 96 k-points, 768-point k-mesh for the density of states): 31 s on 16 vCPUs (AMD EPYC).", "Together these used 28 vCPU-minutes."]}}